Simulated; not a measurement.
{"formula": "NiRh5Pt4", "space_group": "P4/mmm", "property": "relaxed structure and formation energy", "method": {"name": "r²SCAN", "program": "dft", "known_error": "On magnetic metals in our tests, it missed measured formation enthalpies by 0.08 eV per atom and volumes by 2% on average. Its competing phases and elements may have used any of our builds. Put on one zero, their energies agreed within 0.13 meV per atom in nine of ten, but about one magnetic run in fifty ended in another state."}, "notes": ["A learned potential took the relaxation's first steps, and DFT finished it. No distortion of lower symmetry was looked for, except any that an order of spins or orbitals brings, so the crystal may be unstable against one.", "The values with spin–orbit coupling rest on a further run, with no atom moved and the spins started along c. All the others leave it out.", "The hull is built from a list of measured and predicted phases of these elements, in the same method. Most of those were relaxed by a learned potential and then loosely by DFT, which in a few left the potential's cell as it was.", "In our tests the cohesive energies of 22 transition metals missed by 0.4 eV per atom on average, and a compound carries its elements' errors in proportion.", "The states at the Fermi level are averaged over about 0.1 eV.", "A label such as Rh1 counts that element's sites, in the structure's order.", "The formation energy is relative to ferromagnetic fcc Ni, fcc Rh and fcc Pt.", "Our list of phases has no other structure of this formula, so none was compared.", "r²SCAN can give a metal moments that are too large, or that the real one lacks, and can choose the wrong order."], "caution": "Some of these results are doubtful; see the notes after them.", "structure": {"cell": {"a": 2.726, "c": 18.984}, "sites": [["Ni", "1a", 0, 0, 0], ["Rh", "1d", 0.5, 0.5, 0.5], ["Rh", "2h", 0.5, 0.5, 0.0885], ["Rh", "2h", 0.5, 0.5, 0.2945], ["Pt", "2g", 0, 0, 0.1922], ["Pt", "2g", 0, 0, 0.3973]], "relaxed_in": "r²SCAN", "before_relaxation": {"source": "a calculated one from the Alexandria database", "space_group": "P4/mmm", "cell": {"a": 2.755, "c": 19.097}, "sites": [["Ni", "1a", 0, 0, 0], ["Rh", "1d", 0.5, 0.5, 0.5], ["Rh", "2h", 0.5, 0.5, 0.0881], ["Rh", "2h", 0.5, 0.5, 0.2944], ["Pt", "2g", 0, 0, 0.1916], ["Pt", "2g", 0, 0, 0.3973]]}}, "values": {"formation_energy_eV_per_atom": -0.01, "energy_above_hull_meV_per_atom": 44, "cohesive_energy_eV_per_atom": 5.47, "band_gap_eV": 0.0, "states_at_fermi_level_per_eV_per_atom": 1.35, "unenhanced_sommerfeld_coefficient_mJ_per_K2_per_mol_of_atoms": 3.18, "density_g_per_cm3": 15.93, "volume_Å3_per_atom": 14.11, "magnetic_order": "ferrimagnetic", "kind_of_order_is_decided_in_this_method": false, "net_moment_μB_per_formula_unit": 0.92, "formation_energy_with_spin_orbit_eV_per_atom": -0.016, "band_gap_with_spin_orbit_eV": 0.0, "states_at_fermi_level_with_spin_orbit_per_eV_per_atom": 1.38, "dimensions_of_bonding": 3, "is_polar": false, "nearest_neighbours_Å": {"Ni–Rh": 2.56, "Pt–Pt": 2.73, "Rh–Rh": 2.73}, "neighbours": {"Ni": "8 Rh at 2.56 Å and 4 Ni at 2.73 Å [cuboctahedron]", "Rh1": "4 Rh at 2.73 Å and 8 Pt at 2.74 Å [cuboctahedron]", "Rh2": "4 Ni at 2.56 Å, 4 Rh at 2.73 Å and 4 Pt at 2.76 Å [cuboctahedron]", "Rh3": "4 Rh at 2.73 Å and 8 Pt at 2.74 Å [cuboctahedron]", "Pt1": "4 Pt at 2.73 Å and 8 Rh (4 at 2.74 and 4 at 2.76 Å) [cuboctahedron]", "Pt2": "4 Pt at 2.73 Å and 8 Rh at 2.74 Å [cuboctahedron]"}, "shortest_distances_of_other_pairs_Å": {"Ni–Pt": 3.65}, "lowest_mixture_of_other_formulas": [{"formula": "Rh3Pt", "space_group": "I4/mmm", "share_of_atoms": 0.6, "formation_energy_eV_per_atom": -0.023, "structure_is_from": "the Materials Project"}, {"formula": "NiPt2", "space_group": "I4/mmm", "share_of_atoms": 0.3, "formation_energy_eV_per_atom": -0.125, "structure_is_from": "Alexandria"}, {"formula": "RhPt", "space_group": "I4_1/amd", "share_of_atoms": 0.1, "formation_energy_eV_per_atom": -0.029, "structure_is_from": "Alexandria"}], "energy_above_that_mixture_meV_per_atom": 44}, "notes_on_the_results": {"notes": ["The magnetic order is undecided, since the lowest states are too close to rank with confidence."]}, "run_times": {"relaxation_and_ground_state": ["The learned potential PET-OMat, first guess at the structure, which DFT may not use (10 atoms): 8 s on 4 vCPUs (AMD EPYC).", "r²SCAN single point (10 atoms, 72 k-points, spin-polarised): 3.4 min on 4 vCPUs (AMD EPYC).", "r²SCAN relaxation (10 atoms, 256 k-points, spin-polarised, 5 steps): 21 s on 16 vCPUs (AMD EPYC).", "r²SCAN single point, 18 runs (10 atoms, light settings): from 15 s (392 k-points) to 69 s (392 k-points, spin-polarised) on 4 vCPUs (AMD EPYC), summing to 14 min.", "r²SCAN single point, 18 runs (spin-polarised): from 17 s (10 atoms, 676 k-points) to 59 s (20 atoms, 200 k-points, light settings) on 16 vCPUs, summing to 9.9 min.", "r²SCAN single point with band energies (10 atoms, 676 k-points, bands at 177 k-points, spin-polarised): 31 s on 16 vCPUs (AMD EPYC).", "r²SCAN single point with density of states (10 atoms, 162 k-points, 1,296-point k-mesh for the density of states, spin-polarised): 19 s on 16 vCPUs (AMD EPYC).", "r²SCAN+SOC single point with density of states (10 atoms, 162 k-points, 1,296-point k-mesh for the density of states): 68 s on 16 vCPUs (AMD EPYC).", "Together these used 4.4 vCPU-hours."]}}